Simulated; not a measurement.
{"formula": "Mg4Ta2O9", "space_group": "P-3c1", "property": "surface energy and band edges", "of": {"face": "(0 0 0 1)", "termination": "Mg, with 3 O at 0.96 Å beneath it as cut"}, "method": {"name": "r²SCAN on a slab, with HSE06 for the band edges that are marked so", "program": "dft", "known_error": "In our tests on ten faces, ionisation energies were on average 0.4 eV off in HSE06 and 0.8 in r²SCAN, and up to 1.1 and 1.7 too low (MgO), and seven faces' affinities 0.3 and 0.4 eV off on average, and up to 0.9 and 1.2; the surface energy is untested."}, "notes": ["Those differ slightly, which adds to the error of any difference between the runs, and can by itself fail a check.", "The cut breaks 26.1 Mg–O (2.15 Å) bonds per nm², for the two new faces together.", "The slab is bare and stoichiometric. A learned potential (PET-OMat) chose its cut and starting positions, from which r²SCAN relaxed it, with its middle held. A reconstruction may have been missed.", "The values leave out spin–orbit coupling.", "The remaining notes are on the crystal's structure and ground state.", "In a wide-gap oxide of Ti, V, Nb, Ta, Mo or W, the gap in r²SCAN is typically 0 to 15% below the measured edge of absorption, by our tests."], "values": {"surface_energy_J_per_m2": 1.23, "ionisation_energy_eV": 5.71, "electron_affinity_eV": 0.86, "ionisation_energy_hse06_eV": 6.49, "electron_affinity_hse06_eV": 0.51, "gap_at_face_eV": 4.85, "tensile_surface_stress_averaged_over_directions_N_per_m": -3.1, "outer_atoms_move_out_from_slab_middle_A": {"Mg": -0.63}}, "structure": {"cell": {"a": 5.156, "c": 14.03}, "sites": [["Mg", "4d", "1/3", "2/3", 0.0162], ["Mg", "4d", "1/3", "2/3", 0.3094], ["Ta", "4c", 0, 0, 0.1426], ["O", "6f", 0.2885, 0, 0.25], ["O", "12g", 0.0287, 0.3467, 0.9153]], "relaxed_in": "r²SCAN", "starting_structure": "a measured one from the Crystallography Open Database", "slab": {"atoms": 60, "thickness_A": 28.1, "surface_cell": {"a": 5.16, "b": 5.16, "gamma": 120.0}}}, "ground_state": {"method": "r²SCAN", "program": "dft", "energy_above_hull_meV_per_atom": 0, "magnetic_order": "none"}, "run_times": {"this_property": ["The learned potential PET-OMat, first guess at the structure, which DFT may not use (30 atoms): 9 s on 4 vCPUs (Intel Xeon).", "The learned potential PET-OMat, screening and relaxations of candidate slabs, 4 runs: from 1.7 min (at most 128 atoms, 1 face) to 6.5 min (at most 200 atoms, 4 faces) on 16 vCPUs (Intel Xeon), summing to 17 min.", "r²SCAN relaxation in a fixed cell, 6 runs (cell with vacuum): from 8 s (30 atoms, 16 k-points, 5 steps) to 2.1 min (150 atoms, 8 k-points, 6 steps) on 16 vCPUs (AMD EPYC), summing to 5.5 min.", "r²SCAN single point, 5 runs (30 atoms): from 9 s (32 k-points) to 22 s (48 k-points) on 4 vCPUs (AMD EPYC), summing to 68 s.", "r²SCAN single point, 7 runs (cell with vacuum): from 11 s (90 atoms, 3 k-points) to 69 s (150 atoms, 8 k-points) on 16 vCPUs (AMD EPYC), summing to 4.1 min.", "r²SCAN single point with band energies, 3 runs (cell with vacuum): from 19 s (60 atoms, 16 k-points, bands at 14 k-points) to 3.0 min (150 atoms, 8 k-points, bands at 18 k-points) on 16 vCPUs (AMD EPYC), summing to 5.5 min.", "r²SCAN single point with band energies (30 atoms, 36 k-points, bands at 1 k-point): 8 s on 4 vCPUs (AMD EPYC).", "HSE06 single point (30 atoms, 36 k-points): 16 s on 16 vCPUs (AMD EPYC).", "HSE06 single point, 2 runs (cell with vacuum): 48 s (30 atoms, 9 k-points) and 10 min (90 atoms, 3 k-points) on 16 vCPUs (AMD EPYC).", "HSE06 single point (90 atoms, 3 k-points, cell with vacuum): 10 min on 32 vCPUs (AMD EPYC).", "Together these used 17 vCPU-hours.", "These runs were for 3 cuts of its faces together."]}}